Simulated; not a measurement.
{"material": "amorphous Hf₅₄Si₂₀Ta₁₄Nb₁₂ oxide", "family": "optical oxide films and glasses", "design": {"base": "Hf", "second": "Nb", "second_percent": 12, "third": "Si", "third_percent": 20, "fourth": "Ta", "fourth_percent": 14}, "nominal_atomic_percent": {"Hf": 17.25, "Nb": 3.83, "O": 68.05, "Si": 6.39, "Ta": 4.47}, "method": "One cell of this glass, which learned potentials quenched from the melt and DFT then relaxed. One cell's values scatter about the glass's. Springs kept the hot anions from pairing. So fast a quench leaves more disorder than a real glass has, and the composition may really crystallise or unmix. VASP then calculated the cells in r²SCAN+rVV10 at one k-point, without spin. A cell counts as relaxed if no force is over 0.15 eV/Å. A learned potential proposes how the ions follow a strain or a field, and directions in which it slides are pinned. That can leave one cell's modulus a fifth too high. The moduli are Voigt's averages, an upper bound. Neighbours are counted within 1.32 times the cation's usual distance to its three nearest anions, and their means are over the cations. The mean bond length averages each kind of bond's median. The formation energy is from the elements' crystals and molecules, whose runs had their own cutoff and k-meshes, with no correction. The electrons' responses are plain r²SCAN's. The spectrum is of independent electrons on a finer mesh, with the empty bands raised by HSE06's shift. Tauc's line is fitted where α is 30,000 to 200,000 per cm, and no gap is given where it ends well below the cells' lowest transitions. The index is at 633 nm, from ε∞ in a finite field, with that spectrum's dispersion.", "check_against_measurements": {"summary": "Against measurements on dense films and bulk glasses of oxides and oxynitrides, this method's mean error, and its root-mean-square error in a change, were: density 1% low and 5% (45 cases); Young's modulus 18% low and 21% (29 cases); index 1% high and 3% (34 cases); dielectric constant κ 3% low and 37% (76 cases); Tauc gap 13% low and 23% (31 cases, and 1 with no value). Over amorphous materials of all sorts, they were 1% high and 2% for 50 bond lengths, and 1% high and 13% for 53 coordination numbers. No formation energy or thermal conductivity was compared.", "properties": {"density": {"bar": "met", "least_change_taken_as_resolved": "12%"}, "Young's modulus": {"bar": "missed, with an error in a change of 21% (23% among films), against a bar of 11% and 64% for predicting no change", "least_change_taken_as_resolved": "26%"}, "refractive index": {"bar": "missed, with an error in a change of 4.1% among films, against a bar of 3.5% and 19% for predicting no change", "least_change_taken_as_resolved": "7%"}, "dielectric constant κ": {"bar": "missed, with an error in a change of 37% (45% among films), against a bar of 15% and 90% for predicting no change", "least_change_taken_as_resolved": "57%"}, "Tauc gap": {"bar": "missed, with an error in a change of 23%, against a bar of 9% and 39% for predicting no change", "least_change_taken_as_resolved": "26%"}, "mean bond length": {"bar": "missed, with an error in a change of 2.7% among films, against a bar of 2% and 22% for predicting no change", "least_change_taken_as_resolved": "4%"}, "mean coordination number": {"bar": "missed, with an error in a change of 13% (15% among films), against a bar of 10% and 69% for predicting no change", "least_change_taken_as_resolved": "17%"}}}, "atoms_in_the_cell": {"Hf": 17, "Nb": 3, "O": 68, "Si": 7, "Ta": 5}, "density_g_per_cm3": 6.916, "youngs_modulus_gpa": 112.712, "mean_coordination": 5.594, "mean_bond_length_angstrom": 1.983, "formation_energy_ev_per_atom": -3.353, "static_dielectric_constant": 14.537, "refractive_index": 1.965, "tauc_gap_ev": 4.998, "bulk_modulus_gpa": 96.899, "shear_modulus_gpa": 43.147, "electronic_dielectric_constant": 3.744, "hse06_gap_between_levels_at_gamma_ev": 4.956, "failures": [], "structure_from_the_learned_potential": {"cubic_cell_side_angstrom": 11.01, "positions_angstrom": {"Hf": [[2.016, 4.918, 9.982], [0.104, 1.986, 5.688], [5.031, 5.759, 5.168], [1.887, 0.005, 3.847], [3.975, 7.046, 8.374], [2.211, 7.298, 4.097], [9.605, 9.407, 2.398], [4.843, 8.851, 4.819], [10.007, 10.563, 7.169], [1.953, 4.593, 6.825], [6.145, 0.449, 6.851], [0.292, 7.406, 7.034], [7.874, 3.377, 9.013], [6.911, 7.137, 2.703], [7.955, 8.456, 5.712], [9.934, 6.126, 3.5], [7.75, 10.648, 9.445]], "Nb": [[8.214, 1.468, 3.94], [8.09, 6.982, 8.959], [2.492, 10.049, 7.107]], "O": [[10.447, 7.505, 1.889], [4.233, 10.171, 6.435], [10.291, 10.155, 0.637], [3.512, 4.261, 8.085], [9.954, 8.734, 6.308], [9.921, 7.058, 8.587], [7.742, 8.721, 1.525], [8.781, 8.132, 3.84], [1.771, 2.801, 6.279], [4.528, 2.956, 2.943], [0.038, 4.468, 3.102], [3.815, 0.724, 4.383], [8.94, 5.862, 5.276], [0.798, 2.448, 1.367], [0.266, 10.11, 3.207], [5.534, 0.641, 2.34], [6.492, 7.274, 4.771], [3.442, 8.844, 8.883], [7.071, 1.495, 5.416], [0.808, 5.735, 0.256], [10.988, 5.295, 6.778], [9.719, 2.194, 3.014], [7.688, 5.309, 10.073], [1.942, 6.267, 8.283], [1.281, 0.013, 5.894], [5.515, 4.389, 6.51], [7.158, 2.765, 3.014], [5.901, 4.008, 0.945], [7.369, 0.189, 0.262], [3.824, 5.832, 10.245], [1.913, 7.171, 2.162], [2.888, 5.498, 5.309], [2.741, 3.303, 10.864], [6.498, 9.834, 5.451], [0.654, 9.497, 8.208], [9.629, 0.573, 5.363], [9.757, 10.675, 9.222], [7.452, 1.495, 8.394], [5.701, 10.576, 8.8], [9.708, 3.358, 5.545], [0.374, 6.989, 4.857], [8.325, 5.829, 2.454], [9.584, 2.78, 9.807], [7.566, 7.27, 7.23], [5.898, 5.115, 3.393], [5.835, 6.752, 9.126], [2.079, 8.216, 6.482], [2.168, 10.534, 10.926], [2.876, 0.958, 2.133], [4.183, 7.113, 3.868], [1.038, 1.989, 3.86], [5.899, 6.697, 0.989], [8.109, 10.869, 2.981], [4.914, 1.961, 7.324], [5.82, 3.787, 9.118], [2.841, 0.231, 8.462], [0.866, 8.244, 10.778], [5.05, 9.618, 0.293], [5.693, 9.035, 2.987], [8.528, 4.512, 7.579], [0.876, 3.655, 8.83], [2.833, 9.243, 4.16], [7.85, 8.618, 9.736], [8.027, 10.203, 7.293], [0.761, 1.241, 10.024], [4.06, 1.167, 10.707], [10.686, 1.56, 7.679], [4.651, 7.32, 6.516]], "Si": [[5.927, 3.725, 2.548], [4.935, 3.504, 7.745], [10.96, 2.343, 9.101], [0.149, 2.889, 2.763], [0.785, 7.169, 1.001], [4.271, 1.364, 3.004], [9.484, 4.764, 6.3]], "Ta": [[4.12, 10.502, 9.876], [2.235, 1.603, 0.353], [5.721, 5.471, 10.673], [6.391, 10.146, 1.543], [0.432, 10.011, 10.224]]}}, "structure_relaxed_by_dft": {"cubic_cell_side_angstrom": 10.973, "positions_angstrom": {"Hf": [[2.0, 4.902, 9.944], [0.095, 1.964, 5.642], [5.025, 5.745, 5.151], [1.895, 10.967, 3.832], [3.951, 7.018, 8.329], [2.213, 7.263, 4.122], [9.568, 9.382, 2.384], [4.832, 8.839, 4.805], [9.979, 10.515, 7.142], [1.927, 4.558, 6.799], [6.12, 0.45, 6.823], [0.291, 7.358, 7.006], [7.837, 3.359, 9.021], [6.871, 7.119, 2.69], [7.934, 8.435, 5.695], [9.884, 6.122, 3.477], [7.721, 10.609, 9.41]], "Nb": [[8.186, 1.466, 3.939], [8.055, 6.948, 8.931], [2.487, 10.014, 7.091]], "O": [[10.403, 7.494, 1.869], [4.226, 10.141, 6.429], [10.261, 10.133, 0.635], [3.475, 4.248, 8.075], [9.923, 8.688, 6.286], [9.885, 7.03, 8.566], [7.727, 8.68, 1.501], [8.758, 8.097, 3.824], [1.761, 2.772, 6.246], [4.515, 2.97, 2.971], [0.04, 4.461, 3.092], [3.842, 0.7, 4.384], [8.879, 5.828, 5.246], [0.789, 2.443, 1.339], [0.275, 10.079, 3.19], [5.531, 0.672, 2.315], [6.471, 7.263, 4.761], [3.42, 8.822, 8.838], [7.051, 1.525, 5.414], [0.807, 5.709, 0.277], [10.927, 5.253, 6.745], [9.706, 2.166, 3.021], [7.65, 5.294, 10.058], [1.914, 6.243, 8.241], [1.259, 0.007, 5.864], [5.484, 4.383, 6.508], [7.153, 2.771, 3.002], [5.876, 3.982, 0.937], [7.374, 0.212, 0.261], [3.788, 5.833, 10.209], [1.908, 7.169, 2.177], [2.884, 5.481, 5.3], [2.75, 3.302, 10.822], [6.488, 9.825, 5.416], [0.664, 9.455, 8.179], [9.582, 0.55, 5.341], [9.729, 10.634, 9.188], [7.427, 1.492, 8.362], [5.685, 10.53, 8.76], [9.635, 3.317, 5.519], [0.36, 6.948, 4.838], [8.291, 5.816, 2.414], [9.555, 2.757, 9.788], [7.533, 7.244, 7.205], [5.898, 5.116, 3.383], [5.805, 6.718, 9.078], [2.072, 8.171, 6.434], [2.188, 10.5, 10.912], [2.881, 0.974, 2.135], [4.185, 7.096, 3.846], [1.064, 1.988, 3.835], [5.846, 6.687, 0.986], [8.069, 10.824, 2.968], [4.874, 1.946, 7.306], [5.78, 3.765, 9.11], [2.817, 0.241, 8.436], [0.886, 8.222, 10.74], [5.04, 9.577, 0.304], [5.69, 9.02, 2.977], [8.482, 4.486, 7.571], [0.87, 3.642, 8.779], [2.83, 9.213, 4.163], [7.803, 8.585, 9.707], [8.0, 10.168, 7.265], [0.78, 1.225, 9.974], [4.074, 1.168, 10.668], [10.651, 1.546, 7.639], [4.635, 7.314, 6.485]], "Si": [[5.918, 3.722, 2.542], [4.898, 3.487, 7.737], [10.922, 2.328, 9.06], [0.161, 2.884, 2.745], [0.793, 7.153, 1.006], [4.274, 1.373, 3.006], [9.419, 4.727, 6.273]], "Ta": [[4.112, 10.457, 9.857], [2.244, 1.599, 0.351], [5.68, 5.451, 10.637], [6.399, 10.126, 1.538], [0.442, 9.991, 10.182]]}}, "run_times": ["melt and quench on the learned potential PET-MAD-S 1.6 (with VASP's single points, to correct its pressure), 6 runs (97 to 100 atoms): 7,633 to 7,757 s each on 4 vCPUs (AMD EPYC).", "r²SCAN+rVV10 relaxation in VASP, 6 runs (97 to 100 atoms): 473 to 1,576 s each on 16 vCPUs (AMD EPYC).", "r²SCAN response to a field in VASP, 4 runs (97 to 100 atoms): 1,648 to 2,662 s each on 16 vCPUs (AMD EPYC).", "r²SCAN+rVV10 force constants in VASP, 4 runs (97 to 100 atoms): 588 to 924 s each on 16 vCPUs (AMD EPYC, Intel Xeon).", "r²SCAN+rVV10 elastic constants in VASP, 6 runs (97 to 100 atoms): 1,213 to 1,475 s each on 16 vCPUs (AMD EPYC, Intel Xeon).", "HSE06 levels in VASP, 4 runs (97 to 100 atoms): 239 to 254 s each on 16 vCPUs (AMD EPYC).", "r²SCAN optical spectrum in VASP, 4 runs (97 to 100 atoms): 799 to 894 s each on 16 vCPUs (AMD EPYC)."]}